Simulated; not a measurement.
{"property": "hyperfine couplings of a paramagnetic defect, as ESR and ENDOR would see them", "host": "hexagonal La₂O₃", "formula": "La2O3", "defect": "N on a site of O next to N on a site of O", "symbol": "N_O–N_O", "charge": -1, "spin_S": "1/2", "lies_on": "site 1 of O's 2 kinds (6 La at a mean 2.73 Å in the crystal) and site 2 of O's 2 kinds (4 La at a mean 2.39 Å in the crystal)", "method": "Every coupling is calculated by DFT, and not measured, in the plane-wave PAW program VASP 6.6.1 (a patched build), with the tensors as in Szász, Hornos, Marsman and Gali (Phys. Rev. B 88, 075202). Each is under its method's name: the screened hybrid HSE06; DD-PBE0, an unscreened hybrid with a share of 1/ε∞ = 0.225 of exact exchange (with ε∞ from r²SCAN in our DFT code); the meta-GGA r²SCAN; or the GGA PBEsol. With less exact exchange a trapped carrier tends to spread further. The cell has 120 sites, on r²SCAN's lattice from our DFT code, with the Γ point alone, a cutoff of 400 eV and the PAW files La_GW, N and O. The starting structure and the spin came from an earlier search over sites, shapes and spins, in r²SCAN and HSE06 in our DFT code. HSE06 relaxed it at that spin, aiming at forces under 0.05 eV/Å. Each method was then made self-consistent at that one structure and spin, from HSE06's orbitals. The contact term includes VASP's perturbative term for the core's polarisation at N and O, which VASP finds with a GGA's potential in every method. It leaves out the frozen core's polarisation at La. No quadrupole coupling is given for La, as the field gradient there depends too much on the PAW file or on spin–orbit coupling. The calculation is scalar-relativistic, with no spin–orbit coupling, and so has no g shift and no orbital term. It has no vibrations either. Nuclear spins, moments and abundances are from EasySpin's table, after Stone (IAEA INDC(NDS)-0658 and 0650).", "lab_check": "For nuclei other than transition-metal guests' own, the method passed its check against 73 measured couplings of 45 centres: HSE06's median error in a coupling's size was 7%, with 65 within 30%. DD-PBE0's was 7%, r²SCAN's 10% and PBEsol's 19%. HSE06's median error in 16 measured quadrupole couplings' sizes was 8%, and 58 of 71 centres had the point group of their source's model. Signs weren't checked, and many of the measured values were read from abstracts or from others' tables. Another 8 measured centres have no finished calculation.", "known_error": "In tests in HSE06 on a few centres, the largest coupling of the atom with the most spin changed by up to 7% in a cell twice as large (5 centres, in SiC, AlN, Si₃N₄ and HfO₂), by up to 3% with a higher cutoff and finer grids (9 centres), and by under 1% when relaxed further (10). In the first two of those tests, weaker couplings changed by up to 11% and 6%. All of those were at the Γ point. For five more centres in smaller cells of InGaZnO₄, In₂O₃ and ZnO, three of them at a mean-value point, the higher cutoff and finer grids changed none by over 4%. In narrower gaps the spin reaches further, and the errors are larger: for Se⁺ in Si, in PBEsol, 512 sites on a mesh changed the nearest Si's coupling by about 20%, and a weaker one by over a factor of two. Each PAW file was tested on a few small radicals or free ions, against all-electron X2C in PySCF in the same functional, with the coupling's operator by our own code. Each isotope below has VASP's error in a for the worst test with s-like spin, and for the worst with pure p or d spin, whose a comes from polarisation alone, where there was such a test. Those errors are percentages of the all-electron HSE06 value, and a positive one lies on the side away from zero. With p or d spin, much of r²SCAN's and PBEsol's difference from HSE06 in a is this error in the core's treatment, so b and the atoms' spins compare the functionals more fairly. The field gradients weren't tested in that way. Quadrupole couplings of B, Zn, Ga, Ge and In may be somewhat off. Searching 61 defects again, with three times the random moves, found a lower state at 7 of their 183 stable charges (4%).", "definitions": "Couplings are for H = S·A·I, with the state's whole spin S, and include the sign of the isotope's magnetic moment. The isotropic part a is the contact term. The axial part b is half of the dipolar principal value of largest size, so an axial tensor has a + 2b along its axis and a − b across it. At g = 2, 28.0 MHz splits a line by 1 mT. Vzz is the electric field gradient's principal value of largest size, and η is |Vxx − Vyy|/|Vzz|. In the methods other than HSE06, b and Vzz are from the principal values whose axes lie nearest to HSE06's. An atom's spin is the net spin, in electrons, of all the space that is nearer to it than to any other atom, so a vacancy's is shared among its neighbours. The parts by angular momentum are those within its PAW sphere, which misses much of a diffuse orbital and can take in some of a neighbour's. Places are in Å from the defect's middle. They and the axes are in the Cartesian frame of the primitive cell below. A small v is a vacancy.", "notes": ["In the search this charge was never the lowest, at any Fermi level in the gap, so it would be seen only out of equilibrium, as after light or irradiation.", "A list of an atom's neighbours stops at twelve, so more can lie within its range of lengths."], "structure_in_HSE06": {"in_words": "One N lies on a 4-fold site of O, with 4 La at 2.34 to 2.39 Å and 3 O at 2.98 Å. One N lies on a 6-fold site of O, with 6 La at 2.73 to 2.79 Å, 5 O at 3.07 to 3.18 Å and 1 N at 3.12 Å. Those two atoms are 3.12 Å apart.", "atoms_as_element_x_y_z_spin": ["N 0.98 -0.57 -1.07 0.06", "N -0.98 0.57 1.07 0.86", "La -0.96 -1.73 -0.50 0.01", "La 1.02 1.70 -0.50 0.01", "La 2.94 -1.70 -0.48 0.00", "La 1.00 -0.58 -3.46 0.00", "La -2.93 -0.61 2.57 0.01", "La -0.94 2.86 2.57 0.01", "La 1.02 -0.58 2.55 0.00", "La -2.93 1.70 -0.49 0.00", "O 3.00 -1.73 -2.93 0.00", "O 1.02 1.74 -2.96 0.00", "O -1.00 -1.75 -2.96 0.00", "O -2.90 1.68 3.20 0.02", "O -0.94 -1.73 3.23 0.00", "O 1.03 1.70 3.23 0.00", "O -0.97 2.84 -1.15 0.00", "O -2.95 -0.58 -1.15 0.00", "O 3.08 0.61 1.11 0.00", "O 1.01 -2.98 1.11 0.00"]}, "spin_on_all_atoms_by_element": {"HSE06": {"La": 0.04, "N": 0.92, "O": 0.05}, "DD-PBE0": {"La": 0.04, "N": 0.91, "O": 0.05}, "r²SCAN": {"La": 0.04, "N": 0.91, "O": 0.06}, "PBEsol": {"La": 0.05, "N": 0.86, "O": 0.09}}, "isotopes": {"¹⁴N": {"I": "1", "γ/2π_MHz/T": 3.078, "Q_barn": 0.02044, "natural_abundance_percent": 99.632, "tests_on_radicals": {"with s-like spin": {"all_electron_a_in_HSE06_MHz": 127, "VASP's_error_percent": {"HSE06": 2, "r²SCAN": 13, "PBEsol": 5}}, "with pure p spin": {"all_electron_a_in_HSE06_MHz": 26.2, "VASP's_error_percent": {"HSE06": 6, "r²SCAN": 67, "PBEsol": 22}}, "VASP's_error_in_b_in_HSE06_percent": 3}}, "¹³⁹La": {"I": "7/2", "γ/2π_MHz/T": 6.061, "Q_barn": 0.2, "natural_abundance_percent": 99.91, "tests_on_radicals": {"with pure d spin": "none", "with s-like spin": {"all_electron_a_in_HSE06_MHz": 2920, "VASP's_error_percent": {"HSE06": -8, "r²SCAN": -11, "PBEsol": -17}}, "VASP's_error_in_b_in_HSE06_percent": -2}}, "¹⁷O": {"I": "5/2", "γ/2π_MHz/T": -5.774, "Q_barn": -0.0256, "natural_abundance_percent": 0.038, "tests_on_radicals": {"with s-like spin": {"all_electron_a_in_HSE06_MHz": -275, "VASP's_error_percent": {"HSE06": 3, "r²SCAN": 15, "PBEsol": 6}}, "with pure p spin": {"all_electron_a_in_HSE06_MHz": -58.8, "VASP's_error_percent": {"HSE06": 5, "r²SCAN": 69, "PBEsol": 19}}, "VASP's_error_in_b_in_HSE06_percent": 2}}}, "about_the_shells": "No symmetry was imposed on the runs. The approximate point group has those of the crystal's operations that keep the nearby atoms within 0.07 Å (0.2 Å in a flexible network, if its bonds match), and the main spins and their couplings within 15%, in HSE06 or on a mesh if one was run. Spins and tensors are averaged over it, since the supercell and its k-point often have less symmetry than the defect. Where they split like nuclei by more than that, the group found is too low. A shell is the nuclei of one element that lie about as far from the defect's middle and whose principal values match within about 5% of the largest, by symmetry or by chance. Its values are their mean, and its place, neighbours and axis are those of one of them. Only the defect's own atoms, those with the most spin and the most strongly coupled are given, and none that lies nearly as close to the defect's image in the next cell. The values are for one frozen structure, whose spin can be gathered on fewer atoms than ESR finds. A real centre that hops or tunnels between like distortions shows their average, and one on another of the host's sites may differ.", "approximate_point_group": "Cs", "shells": [{"nucleus": "¹⁴N", "count": 1, "role": "the defect's own and the one with the most spin in HSE06", "place_Å": "-0.98 0.57 1.07", "neighbours": "6 La at 2.73 to 2.79 Å, 1 O at 3.07 Å and 1 N at 3.12 Å", "spin_on_each_atom": {"HSE06": 0.862, "DD-PBE0": 0.857, "r²SCAN": 0.836, "PBEsol": 0.725}, "spin_in_its_sphere_in_HSE06": {"s": 0.016, "p": 0.512}, "isotropic_a_MHz": {"HSE06": 13.6, "DD-PBE0": 13.2, "r²SCAN": 36.7, "PBEsol": 12.6}, "core's_part_of_a_in_HSE06_MHz": -36.6, "axial_b_MHz": {"HSE06": 34.8, "DD-PBE0": 34.7, "r²SCAN": 34.7, "PBEsol": 29.0}, "principal_values_in_HSE06_MHz": [83.2, -21.6, -20.8], "axis_of_b_in_HSE06": "-0.45 0.26 0.86", "quadrupole_coupling_eQVzz/h_MHz": {"HSE06": 6.02, "DD-PBE0": 6.01, "r²SCAN": 5.85, "PBEsol": 5.06}, "η_in_HSE06": 0.05}, {"nucleus": "¹⁴N", "count": 1, "role": "the defect's own", "place_Å": "0.98 -0.57 -1.07", "from_the_nearest_atom_with_the_most_spin_Å": 3.12, "neighbours": "4 La at 2.34 to 2.39 Å", "spin_on_each_atom": {"HSE06": 0.055, "DD-PBE0": 0.058, "r²SCAN": 0.069, "PBEsol": 0.136}, "spin_in_its_sphere_in_HSE06": {"s": 0.002, "p": 0.04}, "isotropic_a_MHz": {"HSE06": 2.98, "DD-PBE0": 2.87, "r²SCAN": 4.8, "PBEsol": 3.47}, "core's_part_of_a_in_HSE06_MHz": -2.95, "axial_b_MHz": {"HSE06": 2.88, "DD-PBE0": 2.99, "r²SCAN": 3.49, "PBEsol": 6.15}, "principal_values_in_HSE06_MHz": [8.75, 0.11, 0.08], "axis_of_b_in_HSE06": "-0.57 0.33 0.76", "quadrupole_coupling_eQVzz/h_MHz": {"HSE06": 0.79, "DD-PBE0": 0.8, "r²SCAN": 0.82, "PBEsol": 1.33}, "η_in_HSE06": 0.29}, {"nucleus": "¹³⁹La", "count": 2, "place_Å": "-0.94 2.86 2.57", "from_the_nearest_atom_with_the_most_spin_Å": 2.74, "neighbours": "6 O at 2.35 to 2.74 Å and 1 N at 2.74 Å", "spin_on_each_atom": {"HSE06": 0.012, "DD-PBE0": 0.012, "r²SCAN": 0.011, "PBEsol": 0.012}, "spin_in_its_sphere_in_HSE06": {"s": 0.001, "p": 0.005, "d": 0.001, "f": 0.003}, "isotropic_a_MHz": {"HSE06": 23.2, "DD-PBE0": 22.3, "r²SCAN": 27.2, "PBEsol": 10.9}, "axial_b_MHz": {"HSE06": 13.9, "DD-PBE0": 14.0, "r²SCAN": 14.6, "PBEsol": 13.3}, "principal_values_in_HSE06_MHz": [51.1, 9.88, 8.7], "axis_of_b_in_HSE06": "0.07 0.92 0.39"}, {"nucleus": "¹³⁹La", "count": 1, "place_Å": "1.00 -0.58 -3.46", "from_the_nearest_atom_with_the_most_spin_Å": 5.08, "neighbours": "6 O at 2.37 to 2.86 Å and 1 N at 2.39 Å", "spin_on_each_atom": {"HSE06": 0.003, "DD-PBE0": 0.003, "r²SCAN": 0.004, "PBEsol": 0.009}, "spin_in_its_sphere_in_HSE06": {"p": 0.001, "d": 0.001, "f": 0.001}, "isotropic_a_MHz": {"HSE06": 21.7, "DD-PBE0": 22.6, "r²SCAN": 29.0, "PBEsol": 46.8}, "axial_b_MHz": {"HSE06": 1.69, "DD-PBE0": 1.76, "r²SCAN": 2.2, "PBEsol": 5.14}, "principal_values_in_HSE06_MHz": [25.0, 20.1, 19.9], "axis_of_b_in_HSE06": "0.09 -0.05 0.99"}, {"nucleus": "¹³⁹La", "count": 1, "place_Å": "-2.93 1.70 -0.49", "from_the_nearest_atom_with_the_most_spin_Å": 2.75, "neighbours": "6 O at 2.37 to 2.76 Å and 1 N at 2.75 Å", "spin_on_each_atom": {"HSE06": -0.003, "DD-PBE0": -0.002, "r²SCAN": -0.003, "PBEsol": -0.002}, "spin_in_its_sphere_in_HSE06": {"d": -0.002}, "isotropic_a_MHz": {"HSE06": -20.5, "DD-PBE0": -20.0, "r²SCAN": -21.1, "PBEsol": -12.8}, "axial_b_MHz": {"HSE06": -2.2, "DD-PBE0": -2.19, "r²SCAN": -2.18, "PBEsol": -1.56}, "principal_values_in_HSE06_MHz": [-24.9, -20.1, -16.4]}, {"nucleus": "¹³⁹La", "count": 1, "place_Å": "1.02 -0.58 2.55", "from_the_nearest_atom_with_the_most_spin_Å": 2.74, "neighbours": "6 O at 2.37 to 2.80 Å and 1 N at 2.74 Å", "spin_on_each_atom": {"HSE06": -0.005, "DD-PBE0": -0.005, "r²SCAN": -0.006, "PBEsol": -0.005}, "spin_in_its_sphere_in_HSE06": {"p": -0.001, "d": -0.003, "f": -0.001}, "isotropic_a_MHz": {"HSE06": -20.5, "DD-PBE0": -20.1, "r²SCAN": -22.3, "PBEsol": -17.3}, "axial_b_MHz": {"HSE06": -1.91, "DD-PBE0": -1.89, "r²SCAN": -1.86, "PBEsol": -1.21}, "principal_values_in_HSE06_MHz": [-24.3, -19.6, -17.5], "axis_of_b_in_HSE06": "0.65 -0.38 0.66"}, {"nucleus": "¹³⁹La", "count": 2, "place_Å": "1.02 1.70 -0.50", "from_the_nearest_atom_with_the_most_spin_Å": 2.78, "neighbours": "2 N at 2.34 to 2.78 Å and 5 O at 2.37 to 2.83 Å", "spin_on_each_atom": {"HSE06": 0.007, "DD-PBE0": 0.008, "r²SCAN": 0.007, "PBEsol": 0.008}, "spin_in_its_sphere_in_HSE06": {"p": 0.003, "f": 0.003}, "isotropic_a_MHz": {"HSE06": -3.39, "DD-PBE0": -4.5, "r²SCAN": -0.61, "PBEsol": -19.6}, "axial_b_MHz": {"HSE06": 9.51, "DD-PBE0": 9.48, "r²SCAN": 9.58, "PBEsol": 7.23}, "principal_values_in_HSE06_MHz": [15.6, -13.8, -12.0], "axis_of_b_in_HSE06": "0.78 0.36 -0.50"}, {"nucleus": "¹⁷O", "count": 1, "place_Å": "-2.90 1.68 3.20", "from_the_nearest_atom_with_the_most_spin_Å": 3.07, "neighbours": "4 La at 2.37 to 2.45 Å", "spin_on_each_atom": {"HSE06": 0.02, "DD-PBE0": 0.02, "r²SCAN": 0.022, "PBEsol": 0.028}, "spin_in_its_sphere_in_HSE06": {"s": 0.001, "p": 0.014}, "isotropic_a_MHz": {"HSE06": -3.22, "DD-PBE0": -3.11, "r²SCAN": -4.39, "PBEsol": -2.33}, "core's_part_of_a_in_HSE06_MHz": 2.31, "axial_b_MHz": {"HSE06": -3.04, "DD-PBE0": -3.11, "r²SCAN": -3.5, "PBEsol": -4.06}, "principal_values_in_HSE06_MHz": [-9.31, -0.19, -0.17], "axis_of_b_in_HSE06": "-0.58 0.34 0.74", "quadrupole_coupling_eQVzz/h_MHz": {"HSE06": -0.55, "DD-PBE0": -0.55, "r²SCAN": -0.56, "PBEsol": -0.7}, "η_in_HSE06": 0.33}], "agreement_between_methods": {"about": "Each is against HSE06. The overlap is 1 − Σ|s − s′|/Σ(|s| + |s′|) over all atoms, and is 1 where their spins are the same. The counts and the mean are over the shells above that have a principal value of 5 MHz or more in HSE06, and the mean is of the changes' sizes, in the principal value whose axis lies nearest to that of HSE06's largest. DD-PBE0 has nearly HSE06's share of exact exchange in this host, so their agreement is little test.", "DD-PBE0": {"overlap_of_the_atoms'_spins": 0.99, "shells_with_the_same_sign_of_a": "8 of 8", "same_strongest_shell": true, "mean_change_in_the_largest_principal_value_percent": 2}, "r²SCAN": {"overlap_of_the_atoms'_spins": 0.97, "shells_with_the_same_sign_of_a": "8 of 8", "same_strongest_shell": true, "mean_change_in_the_largest_principal_value_percent": 20}, "PBEsol": {"overlap_of_the_atoms'_spins": 0.86, "shells_with_the_same_sign_of_a": "8 of 8", "same_strongest_shell": true, "mean_change_in_the_largest_principal_value_percent": 56}}, "host_crystal": {"space_group": "P-3m1", "primitive_cell_Å": ["3.9352 0.0000 0.0000", "-1.9676 3.4080 0.0000", "0.0000 0.0000 6.1270"], "supercell_matrix": [[2, 4, 0], [2, -2, 0], [-1, -2, -2]], "nearest_image_Å": 13.6}, "run_times": ["a rough start in PBEsol or PBEsol+U, an HSE06 relaxation, and the couplings in HSE06 and then in the three other methods, in VASP (120 atoms): 42,290 s on 16 vCPUs (AMD EPYC)."]}